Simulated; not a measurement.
{"formula": "Ca2Ag3Ga2", "space_group": "C2/m", "property": "optical response and colour of a metal", "method": {"name": "r²SCAN", "program": "dft", "known_error": "In our tests on 21 metals, its reflectance near 633 nm missed the measured one by 4 percentage points in the median, but by 19 to 28 in copper, TiN and AuAl₂, and in an earlier test by 38 in VN."}, "notes": ["The spectrum is that of independent particles, without local fields or spin–orbit coupling. The free electrons' damping isn't calculated, but taken as 0.1 eV. The transitions between bands are smeared by 0.1 eV, and their lifetimes, which would smooth peaks and dips, are left out.", "A reflectance is a flat surface's at normal incidence, and the colour is that of its mirror reflection in daylight. They and ε are means over polarisations. The film is free-standing and has that mean ε, and the sunlight is AM1.5G. The sphere is far smaller than the wavelength, and a value for a range is a mean over photon energy.", "r²SCAN puts the filled d bands of Ag too high, so any transitions from them begin too low, in a true metal by some tenths of an eV.", "The lowest plasmon is taken as the first energy at which ε₁ rises through zero with an ε₂ under 2, or under 5 if that zero is sharp. The strongest peak of energy loss can lie far higher. Over 8 eV ε₁ often grazes zero, so the plasmon can be many eV wide, and another zero could have counted. Its energy hasn't been tested against measurement."], "structure": {"cell": {"a": 10.681, "b": 4.276, "c": 7.151, "beta": 113.72}, "sites": [["Ca", "4i", 0.363, 0, 0.2324], ["Ag", "2a", 0, 0, 0], ["Ag", "4i", 0.123, 0, 0.4328], ["Ga", "4i", 0.3507, 0, 0.7797]], "relaxed_in": "r²SCAN", "starting_structure": "a calculated one from the Alexandria database"}, "values": {"unscreened_plasma_energy_of_free_electrons_eV": 4.17, "least_unscreened_plasma_energy_over_polarisations_eV": 2.75, "polarisation_of_plasmon_and_onset": "in the direction in which the crystal conducts best", "lowest_plasmon_eV": 11.39, "interband_onset_eV": null, "reflectance_percent": {"450 nm": 62, "550 nm": 64, "633 nm": 68, "650 nm": 69}, "permittivity_at_633_nm": {"ε1": -12, "ε2": 14}, "interband_ε2": {"0.5 eV": 60, "0.75 eV": 59, "1 eV": 50, "1.25 eV": 40, "1.5 eV": 23, "2 eV": 13, "3 eV": 5.8, "5 eV": 4.7}, "plasmonic_quality_−ε1/ε2_at_633_nm": 0.88, "colour_CIELAB": {"L*": 84, "a*": 2, "b*": 3, "C*": 4}, "sunlight_absorbed_by_an_opaque_piece_percent": 32, "daylight_through_a_10_nm_film_percent": 33, "width_of_hyperbolic_range_eV": 0.0, "absorption_of_a_small_sphere_in_water_um2_per_um3": {"400 to 700 nm": 25, "700 to 1350 nm": 4.1}, "mean_interband_ε2_from_800_to_2500_nm": 47}, "ground_state": {"method": "r²SCAN", "program": "dft", "energy_above_hull_meV_per_atom": 66, "magnetic_order": "none"}, "notes_on_the_results": {"notes": ["The free electrons' plasma energy is 4.17 eV (5.5 along b, 3.9 at 54° from c and 2.7 at 30° from a). The plasmon is given for light polarised in the direction in which the crystal conducts best. That polarisation's ε₁ first rises through zero at 4.49 eV, but with an ε₂ of 3.9 that is too damped to count as a plasmon. With such a loss a zero counts only if its width is under a fifth of its energy, and this one's width is 4.32 eV. The lowest zero that is sharp, or has little loss, is the plasmon at 11.39 eV.", "Up to 8 eV, the mean ε₂ of the transitions between bands has local peaks of 61 at 0.6 eV and 4.9 at 5.5 eV. For light polarised in the direction in which the crystal conducts best, the ε₂ of the transitions between bands is already over 1 at 0.3 eV, the lowest energy that is looked at, so no onset is given. A clear window, in which it stays under 1 just above the plasmon, is looked for only where the plasmon lies under 5 eV.", "At 633 nm, by axis, ε is −16 + 14i at 47° from c, −15 + 12i along b and −4.7 + 14i at 23° from a. Depending on the polarisation, the reflectance runs from 57 to 75%, a contrast of 19 points by the unrounded values.", "Between 0.5 and 5 eV, a small sphere of it in water absorbs with its most prominent peak at 4.19 eV, where its cross-section for each volume is 92 μm² per μm³ and ε is −2.6 + 3.2i for the polarisation that absorbs most. The sphere's plasmon needs ε₁ near −3.5 and a small ε₂.", "From 4.48 eV to 5.50 eV, ε₁ is negative for one polarisation and positive for another, and that is the widest of several such stretches. But to count as hyperbolic it has to be larger in size than ε₂ in both, and no such range is 0.05 eV wide. Within that stretch it comes nearest at 4.76 eV, where ε is −0.97 + 4.2i nearly perpendicular to the ab plane and 0.74 + 4.7i at 5° from a."]}, "run_times": {"this_property": ["r²SCAN single point with independent-particle optics (7 atoms, 450 k-points, 106 bands, k·p interpolation between the k-points): 3.6 min on 4 vCPUs (Intel Xeon)."]}}